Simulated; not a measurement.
{"formula": "B6P", "space_group": "R-3m", "property": "point defect", "of": {"defect": "P vacancy"}, "method": {"name": "DD-RSH-CAM supercell at one k-point, with the atoms held where r²SCAN left them after a search in PBEsol, and corrected for its size", "program": "VASP 6.6.1, with our DFT code for the band gap and the permittivities, our DFT code for the step to the valence-band top, and pydefect 0.10.1 for the correction", "known_error": "This sort of defect wasn't checked systematically, but donors' levels deeper than 0.1 eV were 0.4 eV from measured ones on average, and anion vacancies' 0.2 eV. Any check of this hybrid's levels against measurement, here or in the notes, used r²SCAN's step from the supercell's highest filled level to the valence-band top. None was repeated with the hybrid's own step, which is used here. That step is calculated in our DFT code, and is taken to be the same in VASP."}, "notes": ["Charges from +3 to −3 were calculated, in a supercell of 112 atoms whose images lie 10.5 Å apart. There, at one mean-value k-point, away from Γ, VASP relaxed 23 defect structures with PBEsol, and then, with r²SCAN, the best at each charge that the defect held. A relaxation stops, often at its first step in the second functional, once it is predicted to gain under 4 meV more in the first or 8 meV in the second, and that gain is counted. One that runs out of steps may have up to 50 meV left. The size correction (after Kumagai and Oba) uses a static permittivity of 7.5 to 7.7 by axis.", "The remaining notes are on the crystal's structure and ground state.", "The gap in r²SCAN is typically 20 to 30% too narrow, by our tests."], "caution": "Some of these results are doubtful; see the notes after them.", "values": {"host_band_gap_eV": 3.36, "stable_charges": [1, 0, -1, -2, -3], "transition_levels": [{"charges": "+1/0", "above_valence_band_eV": 1.19, "below_conduction_band_eV": 2.17}, {"charges": "0/-1", "above_valence_band_eV": 1.38, "below_conduction_band_eV": 1.98}, {"charges": "-1/-2", "above_valence_band_eV": 2.64, "below_conduction_band_eV": 0.72}, {"charges": "-2/-3", "above_valence_band_eV": 3.36, "below_conduction_band_eV": 0.0}]}, "structure": {"cell": {"a": 5.98, "c": 11.829}, "sites": [["B", "18h", 0.1046, 0.8954, 0.3826], ["B", "18h", 0.1555, 0.8445, 0.5284], ["P", "6c", 0, 0, 0.0949]], "relaxed_in": "r²SCAN", "starting_structure": "a calculated one from the Materials Project"}, "ground_state": {"method": "r²SCAN", "program": "our DFT code", "energy_above_hull_meV_per_atom": 0, "magnetic_order": "none"}, "notes_on_the_results": {"notes": ["VASP then ran DD-RSH-CAM on six of the defect's structures and on the perfect cell, with the atoms held. Those are the states that were stable in r²SCAN or might become so, and the hybrid hasn't tested any other charge. The valence-band top is the perfect cell's highest level, moved by DD-RSH-CAM's own step from its k-point to the true top, and the gap of 3.4 eV is DD-RSH-CAM's by our DFT code. The step from the perfect cell's highest filled level to the valence-band top is 0.48 eV, by two DD-RSH-CAM runs in our DFT code on r²SCAN's structures: the perfect supercell at its one k-point, and the crystal's own cell on a k-mesh. Having only one k-point shifts that level, usually downwards through the exact exchange, and counting the step from it cancels that error. DD-RSH-CAM's share of exact exchange falls from 100% at short range to 14% at long range, which is the inverse of the crystal's electronic permittivity, and is half way between at 0.3 Å.", "As the Fermi level rises through the gap, the defect's charge goes from +1 to 0, then −1, then −2, then −3. (+1/0) lies 1.19 eV above the valence-band top and 2.17 eV below the conduction-band bottom. (0/−1) lies 1.38 eV above the valence-band top and 1.98 eV below the conduction-band bottom. (−1/−2) lies 2.64 eV above the valence-band top and 0.72 eV below the conduction-band bottom. (−2/−3) lies 3.36 eV above the valence-band top and 0.00 eV below the conduction-band bottom.", "Counting from the valence-band top, the study from r²SCAN's energies, in HSE06's gap of 3.2 eV, has (+1/0) at 1.19 eV; (0/−1) at 1.36 eV; (−1/−2) at 2.59 eV. That puts (+1/0) 2.03 eV, (0/−1) 1.86 eV and (−1/−2) 0.62 eV below HSE06's conduction-band bottom.", "At a charge of +1, its 3 nearest B (at first 1.91 Å away) move about 0.1 Å outwards, and its nearest P (at first 2.24 Å away) moves about 0.05 Å inwards. At a charge of 0, with one unpaired electron and 58% of the atoms' spin on one P, its 3 nearest B (at first 1.91 Å away) move by under 0.05 Å on average, and its nearest P (at first 2.24 Å away) moves about 0.1 Å outwards. At a charge of −1, one B atom nearby moves 2.3 Å, into the empty site, and then has 2 B at 1.70 Å and 1 P at 2.01 Å. At a charge of −2, with one unpaired electron and 59% of the atoms' spin on three B, one B atom nearby moves 2.3 Å, into the empty site, and then has 2 B at 1.71 Å and 1 P at 2.01 Å. At a charge of −3, one B atom nearby moves 2.2 Å, into the empty site, and then has 2 B at 1.72 Å and 1 P at 2.01 Å.", "That near the conduction-band bottom, and at so high a charge, (−2/−3) may not lie in the gap at all, given the error of the correction for the cell's size.", "At a charge of −1, −2 and −3 it has in effect become B on P's site beside a vacancy of B. No barrier to that change was calculated, so a plain vacancy may persist, with other levels. Only the nearest neighbours are listed, so longer bonds may be left out.", "The charge 0 is stable by only 0.09 eV, which is within this method's error, so it may not be stable at all."]}, "run_times": {"this_property": ["Our DFT code, r²SCAN DFPT permittivity and Born charges with their ground state (14 atoms, 5×5×5 k-mesh, further k-points of its own for the field's response): 12 s on 16 vCPUs (Intel Xeon).", "Our DFT code, RPA@r²SCAN dielectric matrix at one q-point with its ground state (14 atoms, 4 k-points, 1,096 empty bands, 150 eV screening cutoff): 6 s on 16 vCPUs (AMD EPYC).", "Our DFT code, DD-RSH-CAM single point (14 atoms, 80 k-points): 18 s on 16 vCPUs (Intel Xeon).", "Our DFT code, DD-RSH-CAM's screened stand-in single point with band energies (14 atoms, 80 k-points, bands at 4 k-points): 16 s on 16 vCPUs (AMD EPYC).", "Our DFT code, r²SCAN single point (14 atoms, 80 k-points): 5 s on 4 vCPUs (Intel Xeon 6975P-C).", "Our DFT code, HSE06 single point with band energies (14 atoms, 80 k-points, bands at 4 k-points): 27 s on 16 vCPUs (AMD EPYC).", "Our DFT code, r²SCAN single point with band energies (14 atoms, 175 k-points, bands at 4 k-points): 13 s on 4 vCPUs (AMD EPYC 7571).", "Our DFT code, r²SCAN DFPT Γ-point phonons, permittivity and Born charges with their ground state (14 atoms, 5×5×5 k-mesh, further k-points of its own for the field's response): 17 s on 16 vCPUs (AMD EPYC).", "pydefect, finite-size charge corrections, 30 runs: 2 to 4 s each on 4 vCPUs, summing to 78 s.", "Our DFT code, DD-RSH-CAM single point of the perfect supercell for the step to the valence-band top (112 atoms, 1 k-point): 8 s on 16 vCPUs (Intel Xeon).", "Our DFT code, DD-RSH-CAM single point with band edges for the step to the valence-band top (14 atoms, 216 k-points): 7 s on 16 vCPUs (Intel Xeon).", "Its runs, timed or not, include those on the perfect crystal, and the semilocal search for the defect's structures."]}}